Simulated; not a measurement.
{"formula": "LaH2", "space_group": "Fm-3m", "property": "relaxed structure and ground state", "method": {"name": "r²SCAN", "program": "ABINIT 10.8.3", "in_general": "The crystal is relaxed with density functional theory in ABINIT, a plane-wave PAW code, using r²SCAN, a meta-GGA functional, with spin. DFT starts from a learned potential's guess (PET-MAD or PET-OMat) where that lies near the starting structure, and from the starting structure too where the guess goes far. A few collinear magnetic orders are tried wherever a moment survives, and the relaxation keeps the starting symmetry unless such an order lowers it. All this is at 0 K, for perfectly ordered crystals, without zero-point energy, spin–orbit coupling, a Hubbard U or long-range dispersion forces. ABINIT's PAW files are the JTH set, which was made with PBE."}, "structure": {"cell": {"a": 5.673}, "sites": [["La", "4a", 0, 0, 0], ["H", "8c", 0.25, 0.25, 0.25]], "relaxed_in": "r²SCAN", "starting_structure": "a measured one from the Crystallography Open Database", "before_relaxation": {"space_group": "Fm-3m", "cell": {"a": 5.658}, "sites": [["La", "4a", 0, 0, 0], ["H", "8c", 0.25, 0.25, 0.25]]}}, "values": {"volume_Å3_per_atom": 15.21, "density_g_per_cm3": 5.13, "formation_energy_eV_per_atom": -0.729, "band_gap_eV": 0.0, "magnetic_order": "none"}, "measured": ["Measured at an unlisted temperature: a = 5.658 Å (Zeitschrift für Physikalische Chemie (Frankfurt Am Main) 114, 45, 1979; COD 1538926). The relaxed volume is 0.8% larger."], "notes_on_the_results": {"notes": ["Relaxed LaH₂: space group Fm-3m, 3 atoms in the primitive cell, 15.21 Å³ per atom, 5.13 g/cm³", "Neighbours: La has 8 H at 2.46 Å and 12 La at 4.01 Å [LaH₈ cube]. H has 4 La at 2.46 Å.", "Formation energy: −0.729 eV per atom, from double hcp La (space group P6_3/mmc) and H₂ molecules.", "Magnetism: no moments. Weak ones appear on a coarse mesh of k-points, but not on the finest.", "Band gap (r²SCAN): none, so it is a metal. The density of states at the Fermi level, averaged over about 0.1 eV, is 0.31 per eV per atom."]}, "run_times": {"this_calculation": ["ABINIT, r²SCAN single point, 3 runs (3 atoms, light settings): from 20 s (8×8×8 k-mesh) to 53 s (8×8×8 k-mesh, spin-polarised) on 16 vCPUs, summing to 1.8 min.", "The learned potential PET-OMat, finite-difference Hessian to precondition DFT's relaxation, 3 runs (3 atoms): 11 to 13 s each on 4 vCPUs (AMD EPYC), summing to 35 s.", "ABINIT, r²SCAN relaxation, 3 runs (3 atoms, spin-polarised, 3 steps): from 1.8 min (432 k-points) to 22 min (13×13×13 k-mesh) on 16 vCPUs (Intel Xeon), summing to 26 min.", "ABINIT, r²SCAN single point with band energies (3 atoms, 1,024 k-points, bands at 96 k-points): 36 s on 16 vCPUs (Intel Xeon).", "Together these used 7.6 vCPU-hours."]}}